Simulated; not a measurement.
{"formula": "Cs2TlBiO4", "space_group": "I-4", "property": "orbital make-up of the electronic states", "method": {"name": "r²SCAN, with Löwdin's projections of the states", "program": "our DFT code", "known_error": "In our tests on 61 crystals, our DFT code and VASP agreed within 0.05 eV on a centre and 1 point on a share nine times in ten, but another choice of orbitals often changes a share by 10 to 60% of itself, and typically moves a centre by 0.1 eV, or by 0.3 for an early metal's d and 0.7 for a metal's p."}, "notes": ["Our DFT code projects the states on free atoms' orbitals, made orthogonal by Löwdin's method, and our own script averages over energy, so counts and shares are approximate.", "A shell's centre is the mean energy of the middle 80% of its filled states, over all its element's atoms, and its marks are the means around their 10% and 90% points. Its count includes its share of the bonds, so a formally empty shell has one too.", "What a shell has below the lowest energy that is counted, as in the 2s bands of N, O and F, is left out, so its count can be short.", "Energies are from the valence-band top, and states are counted down to −12 eV, or −17 for Cs 5p, Tl 6s and Bi 6s. A shell may have gaps between its marks, so its centre is a mean and needn't be a level. Weight in a distant band can pull a mark far out, and the centre too.", "The shares of the highest filled and the lowest empty state are means over any states that are degenerate with them. Those within 0.3 eV can differ, since a flatter band nearby can outweigh that state.", "The rest of the states lies in shells that aren't named, such as most elements' outer s, or in no orbital, as between the atoms. Most metals' empty p shells aren't projected on, so their neighbours' counts and shares take in part of that weight.", "The empty d shell of Cs isn't projected on, so the other atoms' shares take in part of that weight.", "These states are calculated without spin–orbit coupling, which would split Bi 6p, Cs 5p and Tl 6p.", "The remaining notes are on the crystal's structure and ground state.", "With spin–orbit coupling a gap in r²SCAN is usually too narrow, so it needn't be nearer the real one than the gap without."], "values": {"filled_shells": {"Cs 5p": {"electrons_per_atom": 5.9, "centre_eV": -8.65, "lower_mark_eV": -9.1, "upper_mark_eV": -8.2}, "Tl 6s": {"electrons_per_atom": 0.9, "centre_eV": -6.06, "lower_mark_eV": -7.1, "upper_mark_eV": -3.5}, "Tl 6p": {"electrons_per_atom": 0.9, "centre_eV": -3.57, "lower_mark_eV": -7.7, "upper_mark_eV": -1.8}, "Bi 6s": {"electrons_per_atom": 1.6, "centre_eV": -8.83, "lower_mark_eV": -11.3, "upper_mark_eV": -0.6}, "Bi 6p": {"electrons_per_atom": 1.4, "centre_eV": -3.95, "lower_mark_eV": -6.2, "upper_mark_eV": -2.9}, "O 2p": {"electrons_per_atom": 5.0, "centre_eV": -2.73, "lower_mark_eV": -5.7, "upper_mark_eV": -1.5}}, "shares_within_0.3_eV_of_the_valence_band_top_percent": {"O 2p": 72, "Bi 6s": 17, "Tl 6p": 4, "Tl 6s": 1, "the rest": 6}, "shares_within_0.3_eV_of_the_conduction_band_bottom_percent": {"Tl 6s": 34, "O 2p": 33, "Bi 6p": 17, "Tl 6p": 1, "Bi 6s": 1, "the rest": 14}, "shares_of_the_highest_filled_state_percent": {"O 2p": 74, "Bi 6s": 18, "Tl 6p": 3, "the rest": 5}, "shares_of_the_lowest_empty_state_percent": {"Tl 6s": 36, "O 2p": 30, "Bi 6p": 21, "the rest": 13}}, "structure": {"cell": {"a": 6.587, "c": 8.702}, "sites": [["Cs", "2a", 0, 0, 0], ["Cs", "2c", 0, 0.5, 0.25], ["Tl", "2b", 0, 0, 0.5], ["Bi", "2d", 0, 0.5, 0.75], ["O", "8g", 0.1434, 0.249, 0.6231]], "relaxed_in": "r²SCAN", "starting_structure": "a calculated one from the Alexandria database"}, "ground_state": {"method": "r²SCAN", "program": "our DFT code", "energy_above_hull_meV_per_atom": 74, "magnetic_order": "none"}, "notes_on_the_results": {"notes": ["The highest energy at which Cs 5p holds most of the states is −8.13 eV, and the next band begins 1.65 eV above that.", "The remaining notes are on the crystal's structure and ground state.", "At its size, the gap in r²SCAN is typically 20 to 40% too narrow, by our tests, and can be under half the real one."]}, "run_times": {"this_property": ["Our DFT code, r²SCAN single point with density of states (8 atoms, 6×6×6 k-mesh, 12×12×12 k-mesh for the density of states): 37 s on 16 vCPUs (Intel Xeon)."]}}